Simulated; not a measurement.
{"formula": "K2Se", "space_group": "Fm-3m", "property": "relaxed structure and ground state", "method": {"name": "vdW-DF2", "program": "VASP 6.6.1", "in_general": "The crystal is relaxed with density functional theory in VASP, a plane-wave PAW code, using vdW-DF2, a nonlocal van der Waals functional, with spin. DFT starts from a learned potential's guess (PET-MAD or PET-OMat) where that lies near the starting structure, and from the starting structure too where the guess goes far. A few collinear magnetic orders are tried wherever a moment survives, and the relaxation keeps the starting symmetry unless such an order lowers it. All this is at 0 K, for perfectly ordered crystals, without zero-point energy, spin–orbit coupling or a Hubbard U. VASP gives the energies, forces and stresses, and our own optimiser moves the atoms and the cell, with the stress corrected for the finite cutoff."}, "structure": {"cell": {"a": 7.795}, "sites": [["K", "8c", 0.25, 0.25, 0.25], ["Se", "4a", 0, 0, 0]], "relaxed_in": "vdW-DF2", "starting_structure": "a measured one from the Crystallography Open Database", "before_relaxation": {"space_group": "Fm-3m", "cell": {"a": 7.676}, "sites": [["K", "8c", 0.25, 0.25, 0.25], ["Se", "4a", 0, 0, 0]]}}, "values": {"volume_Å3_per_atom": 39.47, "density_g_per_cm3": 2.2, "formation_energy_eV_per_atom": -1.264, "band_gap_eV": 1.75, "least_direct_gap_eV": 1.85, "magnetic_order": "none"}, "measured": ["Measured at an unlisted temperature: a = 7.676 Å (Zintl et al., Zeitschrift für Elektrochemie und angewandte physikalische Chemie 40, 588, 1934; COD 1011376). Cells that old were often given in kX units, and so may be 0.2% too short. The relaxed volume is 4.7% larger."], "notes_on_the_results": {"notes": ["Relaxed K₂Se: space group Fm-3m, 3 atoms in the primitive cell, 39.47 Å³ per atom, 2.20 g/cm³", "Neighbours: K has 4 Se at 3.38 Å [KSe₄ tetrahedron]. Se has 8 K at 3.38 Å [SeK₈ cube]. The shortest K–K distance is 3.90 Å.", "Formation energy: −1.264 eV per atom, from bcc K (space group Im-3m) and trigonal Se (space group P3_121).", "Magnetism: no moments survive from a start with parallel spins.", "Band gap (vdW-DF2): 1.75 eV, indirect, from X to Γ. The least direct gap is 1.85 eV, at Γ."]}, "run_times": {"this_calculation": ["VASP, vdW-DF2 single point (3 atoms, 4×4×4 k-mesh, spin-polarised, light settings): 29 s on 16 vCPUs (AMD EPYC).", "The learned potential PET-OMat, finite-difference Hessian to precondition DFT's relaxation, 2 runs (3 atoms): 9 to 10 s each on 4 vCPUs (AMD EPYC).", "VASP, vdW-DF2 relaxation, 2 runs (3 atoms, 3 steps): 16 s (4×4×4 k-mesh) and 53 s (6×6×6 k-mesh) on 16 vCPUs.", "VASP, vdW-DF2 single point with band energies (3 atoms, 4×4×4 k-mesh, bands at 44 k-points): 30 s on 16 vCPUs (Intel Xeon).", "Together these used 35 vCPU-minutes."]}}